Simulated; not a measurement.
{"formula": "AgHg2O2(NO3)", "space_group": "Pnma", "property": "band gap", "method": {"name": "HSE06, without phonons or spin–orbit coupling, but for the values that name the coupling", "program": "dft", "known_error": "In our tests on 80 compounds of Cu or Ag, HSE06 missed the measured gap by 0.35 eV on average, and was usually too narrow."}, "notes": ["HSE06's band edges were sought on its k-mesh, at points where the ground state's bands lie at or near their edges, and where its own levels pointed to a narrower gap. So a place that symmetry doesn't fix is usually taken from those bands, and is only rough.", "The change that spin–orbit coupling makes to the gap is from HSE06 made self-consistent with it.", "Coordinates of k are in the reciprocal axes of the conventional cell."], "values": {"band_gap_eV": 1.96, "gap_type": "indirect", "valence_top_at": "near k = (0.25, 0, 0)", "conduction_bottom_at": "Γ", "least_direct_gap_eV": 1.99, "least_direct_gap_at": "Γ", "band_gap_with_spin_orbit_eV": 1.96, "gap_type_with_spin_orbit": "indirect, but nearly direct", "least_direct_gap_with_spin_orbit_eV": 1.99}, "structure": {"cell": {"a": 6.039, "b": 6.719, "c": 12.431}, "sites": [["Ag", "4c", 0.2857, 0.25, 0.1505], ["Hg", "8d", 0.2055, 0.4992, 0.3971], ["N", "4c", 0.2941, 0.25, 0.6445], ["O", "4c", 0.1671, 0.25, 0.7235], ["O", "4c", 0.3305, 0.25, 0.3276], ["O", "4c", 0.395, 0.25, 0.9744], ["O", "8d", 0.1412, 0.5891, 0.1036]], "relaxed_in": "r²SCAN+rVV10", "starting_structure": "a measured one from the Crystallography Open Database"}, "ground_state": {"method": "r²SCAN+rVV10", "program": "dft", "energy_above_hull_meV_per_atom": 0, "band_gap_eV": 0.85, "band_gap_with_spin_orbit_eV": 0.86, "magnetic_order": "none"}, "notes_on_the_results": {"notes": ["At their nearest, the two edges' k-points lie 0.26 Å⁻¹ apart."]}, "run_times": {"this_property": ["HSE06 single point with band energies (36 atoms, 32 k-points, bands at 1 k-point): 36 s on 32 vCPUs (AMD EPYC).", "HSE06 single point with band energies (36 atoms, 8 k-points, bands at 2 k-points): 39 s on 16 vCPUs (AMD EPYC).", "HSE06+SOC single point with band energies (36 atoms, 8 k-points, bands at 2 k-points): 2.9 min on 32 vCPUs (AMD EPYC).", "Together these used 2.0 vCPU-hours."]}}